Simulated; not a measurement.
{"formula": "LiBaSb", "space_group": "P6_3/mmc", "property": "effective masses", "method": {"name": "r²SCAN+rVV10 without spin–orbit coupling or phonons, as the bare bands' conductivity masses, averaged over each edge's carriers at 300 K", "program": "The DFT code and BoltzTraP2 26.3.1", "known_error": "In our tests against HSE06 with spin–orbit coupling, r²SCAN's mean masses were 8% off for the electrons of 12 semiconductors and 13% off for the holes of nine, which were mostly too light."}, "notes": ["A carrier's mass is the harmonic mean over directions.", "The distance to the next band is the least at one k-point, among the states within 0.1 eV of the edge.", "Spin–orbit coupling on its heavy atoms can change the masses markedly.", "The remaining notes are on the crystal's structure and ground state.", "Without spin–orbit coupling, a narrow gap in r²SCAN+rVV10 of a compound of Sb, Te, Hg or Tl can be too wide as well as too narrow.", "With spin–orbit coupling a gap in r²SCAN+rVV10 is usually too narrow, so it needn't be nearer the real one than the gap without."], "values": {"electron_mass_mₑ": 0.4, "electron_masses_by_direction_mₑ": {"in the ab plane": 0.32, "along c": 0.84}, "electron_density_of_states_mass_mₑ": 1.1, "effective_density_of_conduction_states_at_300_K_per_cm3": 3e+19, "conduction_bottom_at": "M", "distance_to_the_next_conduction_band_eV": 0.37, "hole_mass_mₑ": 0.43, "hole_masses_by_direction_mₑ": {"in the ab plane": 0.5, "along c": 0.33}, "hole_density_of_states_mass_mₑ": 0.6, "effective_density_of_valence_states_at_300_K_per_cm3": 1.2e+19, "valence_top_at": "Γ", "distance_to_the_next_valence_band_eV": 0.0}, "structure": {"cell": {"a": 4.905, "c": 9.107}, "sites": [["Li", "2c", "1/3", "2/3", 0.25], ["Ba", "2a", 0, 0, 0], ["Sb", "2d", "1/3", "2/3", 0.75]], "relaxed_in": "r²SCAN+rVV10", "starting_structure": "a measured one from the Crystallography Open Database"}, "ground_state": {"method": "r²SCAN+rVV10", "program": "dft", "energy_above_hull_meV_per_atom": 0, "magnetic_order": "none"}, "run_times": {"this_property": ["r²SCAN+rVV10 single point with band energies, 3 runs (6 atoms, 75 k-points): from 7 s (bands at 36 k-points) to 11 s (bands at 93 k-points) on 4 vCPUs (AMD EPYC), summing to 29 s.", "r²SCAN+rVV10 single point with band energies, 3 runs (6 atoms, 75 k-points): from 6 s (bands at 187 k-points) to 8 s (bands at 320 k-points) on 16 vCPUs (AMD EPYC), summing to 22 s.", "BoltzTraP2, band interpolation and Boltzmann transport (6 atoms, 5 bands, 400 irreducible k-points): 29 s on 4 vCPUs (Intel Xeon).", "Together these used 9.7 vCPU-minutes."]}}